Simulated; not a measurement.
{"formula": "Sr6Ca2Mg", "space_group": "P4_2/mnm", "property": "electric field gradients and quadrupole couplings", "method": {"name": "r²SCAN", "program": "dft", "known_error": "In our tests on 74 crystals, none a known magnet or with a U, 83 quadrupole couplings lay typically 10% from the measured ones, but small ones can be far off, and in four salts with nearly degenerate d orbitals Fe's Mössbauer splittings were mostly 1.6 to 3 times too large."}, "notes": ["The gradients are for atoms at rest. Vzz is the tensor's principal value of largest size. A coupling is the size of eQVzz/h, for the isotope's tabulated quadrupole moment Q (Stone, IAEA, INDC(NDS)-0833, 2021). A site's number counts its element's sites in the structure's order.", "The gradients are those of the magnetic state, whose order, uneven filling of the orbitals or slight distortion can give a site a gradient or an asymmetry that the structure's symmetry forbids. Where it makes a site's atoms differ, the largest is given. An NQR line leaves out the hyperfine field of that order, which would split it."], "caution": "Some of these results are doubtful; see the notes after them.", "structure": {"cell": {"a": 12.012, "c": 6.114}, "sites": [["Sr", "4f", 0.3707, 0.3707, 0], ["Sr", "8i", 0.0232, 0.3188, 0], ["Ca", "4g", 0.3087, 0.6913, 0], ["Mg", "2a", 0, 0, 0]], "relaxed_in": "r²SCAN", "starting_structure": "a calculated one from the Alexandria database"}, "values": {"sites": {"Sr1": {"Vzz_1e21_V_per_m2": 1.75, "asymmetry": 0.07, "isotope": "87Sr", "quadrupole_coupling_size_MHz": 12.9, "highest_NQR_line_MHz": 2.15}, "Sr2": {"Vzz_1e21_V_per_m2": 0.77, "asymmetry": 0.84, "isotope": "87Sr", "quadrupole_coupling_size_MHz": 5.69, "highest_NQR_line_MHz": 0.892}, "Ca": {"Vzz_1e21_V_per_m2": null}, "Mg": {"Vzz_1e21_V_per_m2": 0.45, "asymmetry": 0.86, "Vzz_axis": "at right angles to c", "isotope": "25Mg", "quadrupole_coupling_size_MHz": 2.14, "highest_NQR_line_MHz": 0.58}}}, "ground_state": {"method": "r²SCAN", "program": "dft", "energy_above_hull_meV_per_atom": 55, "magnetic_order": "ferromagnetic", "kind_of_order_is_decided_in_this_method": false}, "notes_on_the_results": {"notes": ["In 10²¹ V/m², Vzz comes out as +0.14 (asymmetry 0.67) at Ca. That isn't given as a value, since it changes much with the k-points.", "At Sr1 and Sr2, a coarser mesh of k-points may change the gradient by up to a quarter, or by 0.04 × 10²¹ V/m² where it is small.", "Where the asymmetry is near 1, Vzz's sign and axis say little.", "The remaining notes are on the crystal's structure and ground state.", "The magnetic order is undecided, since no order with opposed spins was tried. DFT often gives a metal weak moments that the real one lacks, so this one's may not be real."]}, "run_times": {"this_property": ["r²SCAN single point with electric field gradients, 2 runs (18 atoms, spin-polarised): 2.1 min (108 k-points) and 6.6 min (216 k-points) on 16 vCPUs (AMD EPYC)."]}}